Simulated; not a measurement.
{"formula": "YbH2", "space_group": "P6_3/mmc", "property": "relaxed structure and formation energy", "method": {"name": "r²SCAN", "program": "dft", "known_error": "On compounds other than oxides and halides in our tests, it missed measured formation enthalpies by 0.06 eV per atom and volumes by 1.6% on average."}, "notes": ["The values with spin–orbit coupling rest on a further run, with no atom moved. All the others leave it out.", "The hull is built from a list of measured and predicted phases of these elements, in the same method. Most of those were relaxed by a learned potential and then loosely by DFT, which in a few left the potential's cell as it was.", "The states at the Fermi level are averaged over about 0.1 eV.", "The formation energy leaves out zero-point energy, which matters with so much hydrogen.", "A label such as H1 counts that element's sites, in the structure's order.", "The formation energy is relative to fcc Yb and H₂ molecules.", "r²SCAN binds trivalent Yb too weakly, by about 0.6 eV for each Yb atom beyond its usual error, and divalent YbCl₂ by 0.4, in our tests against measurement."], "caution": "Some of these results are doubtful; see the notes after them.", "structure": {"cell": {"a": 3.727, "c": 5.21}, "sites": [["Yb", "2c", "1/3", "2/3", 0.25], ["H", "2a", 0, 0, 0], ["H", "2d", "1/3", "2/3", 0.75]], "relaxed_in": "r²SCAN", "before_relaxation": {"source": "a calculated one from the Open Quantum Materials Database", "space_group": "P6_3/mmc", "cell": {"a": 3.754, "c": 4.986}, "sites": [["Yb", "2c", "1/3", "2/3", 0.25], ["H", "2a", 0, 0, 0], ["H", "2d", "1/3", "2/3", 0.75]]}}, "values": {"formation_energy_eV_per_atom": -0.654, "energy_above_hull_meV_per_atom": 58, "cohesive_energy_eV_per_atom": 2.89, "band_gap_eV": 0.0, "states_at_fermi_level_per_eV_per_atom": 0.13, "unenhanced_sommerfeld_coefficient_mJ_per_K2_per_mol_of_atoms": 0.31, "density_g_per_cm3": 9.28, "volume_Å3_per_atom": 10.45, "magnetic_order": "none", "formation_energy_with_spin_orbit_eV_per_atom": -0.646, "band_gap_with_spin_orbit_eV": 0.0, "states_at_fermi_level_with_spin_orbit_per_eV_per_atom": 0.26, "dimensions_of_bonding": 3, "is_polar": false, "nearest_neighbours_Å": {"Yb–H": 2.15}, "neighbours": {"Yb": "11 H (3 at 2.15, 6 at 2.52 and 2 at 2.60 Å) and 6 Yb at 3.38 Å", "H1": "6 Yb at 2.52 Å", "H2": "5 Yb (3 at 2.15 and 2 at 2.60 Å)"}, "lowest_mixture_of_other_formulas": [{"formula": "Yb10H21", "space_group": "P-1", "share_of_atoms": 0.984, "formation_energy_eV_per_atom": -0.712, "structure_is_by_analogy": true}, {"formula": "Yb", "space_group": "Im-3m", "share_of_atoms": 0.016, "formation_energy_eV_per_atom": -0.024, "lies_below_the_elements_reference": true, "structure_is_from": "the Materials Project"}], "energy_above_that_mixture_meV_per_atom": 47}, "measured": ["Measured on YbH2 (β): density 8.02 g/cm³ (X-ray).", "Measured on YbH2 (orthorhombic, Pnma): density 8.09 g/cm³.", "Measured on YbH2 (Pnma): formation enthalpy -42.1 kcal/mol (298 K).", "Measured on YbH2 (Pnma): formation enthalpy -42.1 kcal/mol, or -0.609 eV/atom (298 K).", "Measured on YbH2 (Fm-3m): volume 12.08 Å³/atom (diffraction)."], "notes_on_the_results": {"notes": ["DFT reaches this structure both by itself and after a learned potential has taken the relaxation's first steps. No distortion of lower symmetry was looked for, except any that an order of spins or orbitals brings, so the crystal may be unstable against one.", "Through its 11 H, Yb shares faces with 12 Yb, and corners with 8 Yb.", "The crystal lies 58 meV per atom above another structure of this formula, one from the Materials Project in space group Fm-3m. That structure has a formation energy of −0.712 eV per atom and 11.9 Å³ per atom, and is listed with 3 atoms in its primitive cell. On its own mesh of k-points, that structure's gap is zero in r²SCAN (a full calculation may find another magnetic order, and a gap that differs by about 1 eV). The Materials Project or the COD lists a sample in that space group.", "No lower state came from starting with parallel spins.", "It has no gap, as the valence and conduction bands overlap, by at least 0.52 eV. r²SCAN puts ytterbium's filled 4f states too high, which often closes a gap. In that functional the crystal's electrons nearly fill whole bands, so the real one may well be a semiconductor.", "With spin–orbit coupling it has no gap, as the valence and conduction bands overlap by at least 0.50 eV. Without it there is none, as they overlap by at least 0.52 eV. The two overlaps come from different k-points, so a change in them needn't all be the coupling's."]}, "run_times": {"relaxation_and_ground_state": ["r²SCAN single point, 6 runs (6 atoms): from 4 s (700 k-points, light settings) to 13 s (700 k-points, spin-polarised, light settings) on 4 vCPUs (AMD EPYC), summing to 48 s.", "r²SCAN relaxation, 3 runs (6 atoms): from 9 s (700 k-points, 2 steps) to 26 s (700 k-points, 8 steps) on 4 vCPUs (AMD EPYC), summing to 44 s.", "r²SCAN single point with band energies, 2 runs (6 atoms, 968 k-points): 8 s (bands at 6 k-points) and 10 s (bands at 268 k-points) on 4 vCPUs (AMD EPYC).", "r²SCAN single point with band energies (6 atoms, 968 k-points, bands at 838 k-points): 8 s on 16 vCPUs (AMD EPYC).", "r²SCAN single point with density of states (6 atoms, 384 k-points, 3,072-point k-mesh for the density of states): 8 s on 4 vCPUs (AMD EPYC).", "r²SCAN+SOC single point with density of states (6 atoms, 384 k-points, 3,072-point k-mesh for the density of states): 16 s on 16 vCPUs (AMD EPYC).", "r²SCAN+SOC single point with band energies (6 atoms, 384 k-points, bands at 11 k-points): 22 s on 4 vCPUs (AMD EPYC).", "Together these used 16 vCPU-minutes."]}}